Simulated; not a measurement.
{"formula": "BaBPO5", "space_group": "P3_221", "property": "dielectric response", "method": {"name": "r²SCAN perturbation theory, at 0 K", "program": "dft", "known_error": "In our tests against measurements, in r²SCAN, electronic permittivities of main-group and closed-shell compounds were typically 4% too high (65 crystals), and static ones under 20 were 4% off (85, mostly measured at room temperature)."}, "notes": ["The indices and the reflectance, at normal incidence, hold well below the gap and above the vibrations, and the polarisability is by Clausius and Mossotti's relation. A single permittivity is a mean over directions, and the single index and the reflectance follow from the mean electronic permittivity. The principal indices are listed lowest first, and the birefringence is their spread.", "Tensors have x along a and y in the plane of a and b, and a Born tensor is that of the atom at its site's listed position, with a row for each direction of the field. An element's sites are numbered in the structure's order.", "The listed frequencies are harmonic, at Γ and transverse, with each degenerate set given once. Stability away from Γ wasn't calculated.", "The static permittivity is for a cell that keeps its shape, so it leaves out any part from a piezoelectric strain.", "The remaining notes are on the crystal's structure and ground state.", "The gap in r²SCAN is typically 20 to 30% too narrow, by our tests."], "structure": {"cell": {"a": 7.136, "c": 6.996}, "sites": [["Ba", "3a", 0.3939, 0, "2/3"], ["B", "3a", 0.9068, 0, "2/3"], ["P", "3b", 0.389, 0, "1/6"], ["O", "3b", 0.9596, 0, "1/6"], ["O", "6c", 0.1391, 0.3217, 0.9632], ["O", "6c", 0.1432, 0.5702, 0.7006]], "relaxed_in": "r²SCAN", "starting_structure": "a measured one from the Crystallography Open Database"}, "values": {"static_permittivity": 7.82, "electronic_permittivity": 2.76, "ionic_permittivity": 5.05, "refractive_index": 1.66, "principal_refractive_indices": [1.653, 1.653, 1.682], "birefringence": 0.029, "reflectance_below_the_gap": 0.062, "electronic_polarisability_Å3_per_formula_unit": 9.09, "static_permittivity_tensor": [[7.8, 0, 0], [0, 7.8, 0], [0, 0, 7.85]], "electronic_permittivity_tensor": [[2.73, 0, 0], [0, 2.73, 0], [0, 0, 2.83]], "born_charges_e": [{"site": "Ba", "mean": 2.75, "tensor": [[2.63, 0, 0], [0, 2.83, -0.13], [0, -0.26, 2.79]]}, {"site": "B", "mean": 2.56, "tensor": [[2.29, 0, 0], [0, 2.59, 0.35], [0, 0.28, 2.81]]}, {"site": "P", "mean": 3.47, "tensor": [[3.65, 0, 0], [0, 3.07, 0.19], [0, 0.1, 3.68]]}, {"site": "O1", "mean": -1.79, "tensor": [[-1.36, 0, 0], [0, -1.58, 0.51], [0, 0.5, -2.45]]}, {"site": "O2", "mean": -1.82, "tensor": [[-1.9, 0.58, -0.52], [0.5, -1.91, 0.3], [-0.55, 0.35, -1.63]]}, {"site": "O3", "mean": -1.68, "tensor": [[-1.11, -0.17, 0.15], [-0.25, -2.14, 0.45], [0.14, 0.42, -1.78]]}], "infrared_active_frequencies_cm-1": [85, 91, 95, 100, 116, 126, 129, 147, 156, 175, 228, 260, 282, 346, 367, 394, 462, 512, 512, 539, 543, 567, 610, 649, 748, 810, 858, 874, 889, 933, 975, 1017, 1093, 1159, 1191, 1193], "permittivity_that_each_adds": [0.05, 0.01, 0.13, 0.0, 0.24, 0.09, 1.96, 1.0, 0.01, 0.14, 0.01, 0.0, 0.01, 0.07, 0.0, 0.04, 0.02, 0.13, 0.02, 0.01, 0.13, 0.0, 0.0, 0.05, 0.06, 0.04, 0.07, 0.11, 0.05, 0.34, 0.13, 0.04, 0.01, 0.01, 0.06, 0.03], "other_optical_frequencies_cm-1": [88, 220, 268, 356, 416, 526, 670, 938, 1034, 1100], "highest_polar_longitudinal_frequency_cm-1": 1249}, "ground_state": {"method": "r²SCAN", "program": "dft", "energy_above_hull_meV_per_atom": 0, "magnetic_order": "none"}, "notes_on_the_results": {"notes": ["Of the 5.05 that the ions add to the mean permittivity, 1.96 comes from the vibration at 129 cm⁻¹ (kinetic energy 46% O and 41% Ba) and 1.00 from that at 147 cm⁻¹ (45% Ba, 40% O and 12% P). The lowest vibration that adds 0.1 or more is at 95 cm⁻¹ (92% Ba), and adds 0.13. The polar vibrations' mean frequency, weighted by what each adds and taken over inverse squares, is 154 cm⁻¹.", "The lowest optical vibration's kinetic energy is 66% Ba and 30% O, and the highest one's 54% O and 39% P."]}, "run_times": {"this_property": ["r²SCAN DFPT Γ-point phonons, permittivity and Born charges with their ground state (24 atoms, 48 k-points): 6.2 min on 16 vCPUs (AMD EPYC)."]}}